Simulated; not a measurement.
{"fragment": "Mo", "formula": "Mo", "face": "β-Mo₂N(001)", "about": "Part of a network of reactions for the thermal atomic layer deposition of Mo2N on itself. The slab was cut from the crystal at rev-vdW-DF2's lattice (a = 4.244, c = 7.987 Å), and is 10.3 Å thick, with its lowest 67% of atoms held and Mo and N outermost. In rev-vdW-DF2 it had the lowest surface energy of 12 endings with the film's own formula, of 8 low-index faces that aren't polar, each in its smallest cell. In rev-vdW-DF2's tests of this slab with Cl, CO and an adatom, a finer k-mesh than the energies' moved an energy of adsorption by up to 0.03 eV (1.3%), a wider cell (where the site was the same) by 0.01 eV (0.4%), and more held layers by 0.01 eV (0.6%), where the percentages are of those energies' mean size. In rev-vdW-DF2 3.5% of the bulk crystal's phonon modes are imaginary, down to 125i cm⁻¹, so it may distort, though this slab didn't. By that functional's static energies this ending would take up more N wherever the film is stable, so a lone fragment here binds to a face that would probably be partly covered. Vibrations are taken on a rigid slab, so by the reduced mass the stretch of a bond to one of its N, other than H's, can be a quarter or more too low. The film is taken to be this form of the crystal, though it may grow in another, or be amorphous.", "method": "Plane-wave PAW DFT. rev-vdW-DF2 made the structures and vibrations, from starts that learned potentials proposed, and r²SCAN+rVV10, optB88-vdW and RPBE are single points on those structures. optB88-vdW is close kin to rev-vdW-DF2, so their agreement shows little, and RPBE has no dispersion, so it binds large fragments too weakly. A star marks what is adsorbed. Each fragment is alone in its cell on a clean face, where a film that grows is crowded and rough. Energies are electronic, with no zero-point energy unless they say so. The slab is Mo72N36, with its lowest 72 atoms held, in a cell of 1.08 nm² by 25 Å, with a dipole correction. Its k-mesh is 2×2 shifted for structures and 3×3 shifted for energies, which are extrapolated from a Gaussian smearing of 0.2 eV. Each energy had a search for lower electronic states. rev-vdW-DF2's also tested for a magnet, and the other methods have spin only where it found one. Free molecules and solids were relaxed in rev-vdW-DF2 too, in cells and meshes of their own, and each method has one cutoff for them and the slab. Atoms count as bonded within 1.22 times the sum of their covalent radii plus 0.1 Å, and hollows of different stacking aren't told apart. Wavenumbers are with the slab held still, so by the reduced mass the stretch of a bond to one of its atoms is too low, by up to about half where that atom is much the lighter.", "search": "The learned potential PET-MAD relaxed 32 starts, which were made by docking it at random sites. Another learned potential relaxed 48 more starts. DFT relaxed 2 of the proposed structures.", "known_errors": ["Against 9 binding energies of H, O and small molecules on Ru, Rh and Ir, derived from measurements, the mean absolute error was 0.33 eV (29% of the mean size) in rev-vdW-DF2, 0.49 (43%) in r²SCAN+rVV10, 0.33 (29%) in optB88-vdW and 0.29 (25%) in RPBE. In rev-vdW-DF2, all of them were too strong. RPBE's error is mostly that of NH₃ and two alkanes, which it binds too weakly or not at all. In rev-vdW-DF2, 7 differences between them of over 0.2 eV (0.61 on average) were 25% off, and 100% had the right sign. So rev-vdW-DF2 missed our pass mark (0.2 eV and 25%, with differences under 50% off and 85% right in sign). Trends between faces are barely tested. No measured case had a halogen, a precursor or a large ligand, or was on Mo or a compound.", "A random 75 early fragments were searched again, about three times as hard and from another seed. In rev-vdW-DF2 that found a state over 0.1 eV lower (3% of a mean formation energy) in 6 of them, by at most 0.8 eV. The larger ones among them had had about 50 to 65 starts on PET-MAD, where later ones have 112."], "formation_energy_eV": {"reaction": "Mo(solid) → Mo*", "rev-vdW-DF2": 2.04, "r²SCAN+rVV10": 2.27, "optB88-vdW": 1.96, "RPBE": 2.14, "range": "0.31 eV, 15% of their mean size (0.31 eV without RPBE)", "signs": "agree"}, "in_rev-vdW-DF2": {"bonded": "Mo to 5 Mo", "bonds_to_the_slab_Å": {"Mo1–Mo(s)": [2.54, 2.55, 2.56, 2.56, 3.36]}, "bader_charge_e": -0.07, "work_function_eV": {"clean": 4.15, "with_it": 3.9}, "d_band_centre_of_the_bonded_atoms_when_clean_eV": -0.33, "largest_move_of_a_slab_atom_Å": 0.12, "wavenumbers_cm-1": "68 93 172", "structure_Å": "Mo1 0.00 0.00 1.28; Mo(s) 0.00 0.00 -2.09; Mo(s) -1.48 -1.45 -0.23; Mo(s) 1.47 1.46 -0.23; Mo(s) -1.45 1.46 -0.23; Mo(s) 1.44 -1.46 -0.23"}, "run_times": ["a search for a fragment's poses with the learned potential PET-MAD (109 atoms): 138 s on 16 vCPUs (Intel Xeon).", "relaxations with a learned potential, and not DFT (109 atoms): 4 s on one shared H100.", "rev-vdW-DF2 relaxation of a slab, 3 runs (108 to 109 atoms): 56 to 190 s each on 16 vCPUs (AMD EPYC, Intel Xeon).", "rev-vdW-DF2 single point on a slab, with a search for lower electronic states, 3 runs (108 to 109 atoms): 35 to 570 s each on 16 vCPUs (AMD EPYC, Intel Xeon).", "r²SCAN+rVV10 single point on a slab, with a search for lower electronic states, 2 runs (108 to 109 atoms): 262 to 332 s each on 16 vCPUs (AMD EPYC, Intel Xeon).", "optB88-vdW single point on a slab, with a search for lower electronic states, 2 runs (108 to 109 atoms): 149 to 247 s each on 16 vCPUs (Intel Xeon).", "RPBE single point on a slab, with a search for lower electronic states, 2 runs (108 to 109 atoms): 139 to 180 s each on 16 vCPUs (Intel Xeon).", "rev-vdW-DF2 force constants of an adsorbate by finite differences in the DFT code (109 atoms): 151 s on 16 vCPUs (Intel Xeon)."]}